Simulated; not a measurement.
{"formula": "LiGeBr3", "space_group": "R3c", "property": "orbital make-up of the electronic states", "method": {"name": "r²SCAN+rVV10, with Löwdin's projections of the states", "program": "our DFT code", "known_error": "In our tests on 61 crystals, our DFT code and VASP agreed within 0.05 eV on a centre and 1 point on a share nine times in ten, but another choice of orbitals often changes a share by 10 to 60% of itself, and typically moves a centre by 0.1 eV, or by 0.3 for an early metal's d and 0.7 for a metal's p."}, "notes": ["Our DFT code projects the states on free atoms' orbitals, made orthogonal by Löwdin's method, and our own script averages over energy, so counts and shares are approximate.", "A shell's centre is the mean energy of the middle 80% of its filled states, over all its element's atoms, and its marks are the means around their 10% and 90% points. Its count includes its share of the bonds, so a formally empty shell has one too.", "Energies are from the valence-band top, and states are counted down to −17 eV. A shell may have gaps between its marks, so its centre is a mean and needn't be a level. Weight in a distant band can pull a mark far out, and the centre too.", "The shares of the highest filled and the lowest empty state are means over any states that are degenerate with them. Those within 0.3 eV can differ, since a flatter band nearby can outweigh that state.", "The rest of the states lies in shells that aren't named, such as most elements' outer s, or in no orbital, as between the atoms. Most metals' empty p shells aren't projected on, so their neighbours' counts and shares take in part of that weight.", "These states are calculated without spin–orbit coupling, which would split Br 4p.", "The remaining notes are on the crystal's structure and ground state.", "The gap of a halide in r²SCAN+rVV10 is typically 25 to 35% too narrow, by our tests."], "caution": "The crystal's structure or ground state is in some doubt; see the notes after the results.", "structure": {"cell": {"a": 6.995, "c": 19.522}, "sites": [["Li", "6a", 0, 0, 0], ["Ge", "6a", 0, 0, 0.1722], ["Br", "18b", 0.0131, 0.3882, 0.2633]], "relaxed_in": "r²SCAN+rVV10", "starting_structure": "a calculated one, made by putting other elements into a structure from the Materials Project or the Crystallography Open Database and relaxing it with the learned potential PET-OMat"}, "values": {"filled_shells": {"Ge 4s": {"electrons_per_atom": 1.9, "centre_eV": -6.16, "lower_mark_eV": -9.6, "upper_mark_eV": -0.6}, "Ge 4p": {"electrons_per_atom": 1.7, "centre_eV": null, "lower_mark_eV": null, "upper_mark_eV": -1.4}, "Br 4p": {"electrons_per_atom": 5.4, "centre_eV": -2.35, "lower_mark_eV": -4.1, "upper_mark_eV": -1.1}}, "shares_within_0.3_eV_of_the_valence_band_top_percent": {"Br 4p": 62, "Ge 4s": 25, "Ge 4p": 11, "the rest": 1}, "shares_within_0.3_eV_of_the_conduction_band_bottom_percent": {"Ge 4p": 73, "Br 4p": 15, "the rest": 11}, "shares_of_the_highest_filled_state_percent": {"Br 4p": 61, "Ge 4s": 25, "Ge 4p": 13, "the rest": 1}, "shares_of_the_lowest_empty_state_percent": {"Ge 4p": 75, "Br 4p": 13, "the rest": 12}}, "ground_state": {"method": "r²SCAN+rVV10", "program": "our DFT code", "energy_above_hull_meV_per_atom": 17, "magnetic_order": "none"}, "notes_on_the_results": {"notes": ["Part of Ge 4p lies far down, among the s bands, which pull its lower mark down to −13.7 eV, and can pull its centre too, which comes out at −4.18 eV, so neither is given as a value.", "The remaining notes are on the crystal's structure and ground state.", "Another structure of this formula, one built by analogy with a form of RbGeBr₃, in space group Pna2_1, lies 8 meV per atom below the crystal."]}, "run_times": {"this_property": ["Our DFT code, r²SCAN+rVV10 single point with density of states (10 atoms, 5×5×5 k-mesh, 10×10×10 k-mesh for the density of states): 16 s on 16 vCPUs (AMD EPYC)."]}}